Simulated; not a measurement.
{"formula": "Hf3MnIr2", "space_group": "P4/mmm", "property": "electric field gradients and quadrupole couplings", "method": {"name": "r²SCAN", "program": "dft", "known_error": "These runs use's own PAW data, which differ from the ground state's."}, "notes": ["The gradients are for atoms at rest. Vzz is the tensor's principal value of largest size. A coupling is the size of eQVzz/h, for the isotope's tabulated quadrupole moment Q (Stone, IAEA, INDC(NDS)-0833, 2021). A site's number counts its element's sites in the structure's order.", "Spin–orbit coupling is left out, which can move the gradients at and beside Hf and Ir. In our tests it moved some heavy elements' by next to nothing, and Bi's in Bi₂Se₃ by over half."], "caution": "Some of these results are doubtful; see the notes after them.", "values": {"sites": {"Hf1": {"Vzz_1e21_V_per_m2": 6.36, "asymmetry": 0.0, "isotope": "177Hf", "quadrupole_coupling_size_MHz": 518, "highest_NQR_line_MHz": 111}, "Hf2": {"Vzz_1e21_V_per_m2": 2.11, "asymmetry": 0.0, "isotope": "177Hf", "quadrupole_coupling_size_MHz": 172, "highest_NQR_line_MHz": 36.9}, "Mn": {"Vzz_1e21_V_per_m2": 2.1, "asymmetry": 0.0, "isotope": "55Mn", "quadrupole_coupling_size_MHz": 16.8, "highest_NQR_line_MHz": 5.03}, "Ir": {"Vzz_1e21_V_per_m2": -13.2, "asymmetry": 0.0, "Vzz_axis": "along c", "isotope": "191Ir", "quadrupole_coupling_size_MHz": 261, "highest_NQR_line_MHz": 130}}}, "structure": {"cell": {"a": 3.259, "c": 9.483}, "sites": [["Hf", "1a", 0, 0, 0], ["Hf", "2g", 0, 0, 0.3413], ["Mn", "1d", 0.5, 0.5, 0.5], ["Ir", "2h", 0.5, 0.5, 0.1659]], "relaxed_in": "r²SCAN", "starting_structure": "a calculated one from the Alexandria database"}, "ground_state": {"method": "r²SCAN", "program": "dft", "energy_above_hull_meV_per_atom": null, "magnetic_order": "none"}, "notes_on_the_results": {"notes": ["By Löwdin's projections in the DFT code, Ir's d orbitals hold 8.00 electrons, and dxy + dx²−y² − (dxz + dyz)/2 − dz² is +0.08, with z along the axis of Vzz. These counts move charge from anions to cations, so they compare only between sites with like neighbours, and to about 0.03 electron. A positive imbalance makes Vzz more positive, but uneven p orbitals, which aren't counted, often outweigh it.", "The gradient at Ir is less sure than the known error says.", "At Hf1, Hf2 and Mn, a coarser mesh of k-points may change the gradient by up to a quarter, or by 0.04 × 10²¹ V/m² where it is small.", "The remaining notes are on the crystal's structure and ground state.", "We don't give the energy above the hull, which is in doubt."]}, "run_times": {"this_property": ["r²SCAN single point with electric field gradients (6 atoms, 3,888 k-points): 2.5 min on 4 vCPUs (Intel Xeon).", "r²SCAN single point with electric field gradients on a coarser k-mesh as a check (6 atoms, 1,960 k-points): 55 s on 4 vCPUs (Intel Xeon).", "r²SCAN single point (6 atoms, 864 k-points): 29 s on 4 vCPUs (Intel Xeon).", "Together these used 16 vCPU-minutes."]}}